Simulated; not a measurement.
{"formula": "Ba2BN2Cl", "space_group": "I4_132", "property": "relaxed structure and formation energy", "method": {"name": "r²SCAN", "program": "dft", "known_error": "On compounds other than oxides and halides in our tests, it missed measured formation enthalpies by 0.06 eV per atom and volumes by 1.6% on average. Its competing phases and elements may have used any of our builds. Put on one zero, their energies agreed within 0.13 meV per atom in nine of ten, but about one magnetic run in fifty ended in another state."}, "notes": ["A learned potential took the relaxation's first steps, and DFT finished it. No distortion of lower symmetry was looked for, except any that an order of spins or orbitals brings, so the crystal may be unstable against one.", "The hull is built from a list of measured and predicted phases of these elements, in the same method. Most of those were relaxed by a learned potential and then loosely by DFT, which in a few left the potential's cell as it was.", "A label such as Ba1 counts that element's sites, in the structure's order.", "The formation energy is relative to bcc Ba, α-rhombohedral B, N₂ molecules and Cl₂ molecules.", "A real form can lie above another if it is made at high pressure or temperature. DFT can also misrank two forms, as r²SCAN puts rutile above anatase, and hcp Co above bcc.", "The gap in r²SCAN is typically 20 to 30% too narrow, by our tests."], "structure": {"cell": {"a": 14.743}, "sites": [["Ba", "8b", 0.875, 0.875, 0.875], ["Ba", "16e", 0.0312, 0.0312, 0.0312], ["Ba", "24f", 0.4089, 0, 0.25], ["B", "24h", 0.125, 0.4144, 0.8356], ["N", "48i", 0.0423, 0.4399, 0.8631], ["Cl", "24h", 0.125, 0.2337, 0.0163]], "relaxed_in": "r²SCAN", "before_relaxation": {"source": "a calculated one from the Materials Project", "space_group": "I4_132", "cell": {"a": 14.882}, "sites": [["Ba", "8b", 0.875, 0.875, 0.875], ["Ba", "16e", 0.0313, 0.0313, 0.0313], ["Ba", "24f", 0.4091, 0, 0.25], ["B", "24h", 0.125, 0.4141, 0.8359], ["N", "48i", 0.0425, 0.4395, 0.8634], ["Cl", "24h", 0.125, 0.2342, 0.0158]]}}, "values": {"formation_energy_eV_per_atom": -1.674, "energy_above_hull_meV_per_atom": 10, "cohesive_energy_eV_per_atom": 5.2, "band_gap_eV": 3.25, "gap_is_direct": false, "least_direct_gap_eV": 3.28, "density_g_per_cm3": 4.34, "volume_Å3_per_atom": 22.25, "magnetic_order": "none", "dimensions_of_bonding": 3, "is_polar": false, "nearest_neighbours_Å": {"B–N": 1.34, "Ba–N": 2.73, "Ba–Cl": 3.18}, "neighbours": {"Ba1": "6 N at 2.99 Å [distorted BaN₆ trigonal prism]", "Ba2": "3 N at 2.74 Å and 3 Cl at 3.30 Å [BaN₃Cl₃ trigonal prism]", "Ba3": "4 N (2 at 2.73 and 2 at 2.89 Å), 2 B at 3.05 Å and 2 Cl at 3.18 Å [2 more B at 3.65 Å]", "B": "2 N at 1.34 Å (178° apart)", "N": "1 B at 1.34 Å and 4 Ba at 2.73 to 2.99 Å", "Cl": "4 Ba (2 at 3.18 and 2 at 3.30 Å)"}, "shortest_distances_of_other_pairs_Å": {"Ba–Ba": 3.99}, "lowest_mixture_of_other_formulas": [{"formula": "Ba3B2N4", "space_group": "P2_12_12_1", "share_of_atoms": 0.75, "formation_energy_eV_per_atom": -1.225, "structure_is_from": "the Materials Project"}, {"formula": "BaCl2", "space_group": "Fm-3m", "share_of_atoms": 0.25, "formation_energy_eV_per_atom": -2.951, "structure_is_from": "the Materials Project"}], "energy_above_that_mixture_meV_per_atom": -17}, "measured": ["Measured on Ba2(BN2)Cl (cubic): density 4.44 g/cm³ (173 K, calculated from X-ray cell)."], "notes_on_the_results": {"notes": ["Through its 6 N, Ba1 shares faces with 2 Ba, and corners with 12 Ba (Ba–N–Ba 92 to 168°). Through its 3 N and 3 Cl, Ba2 shares faces with 2 Ba, edges with 3 Ba, and corners with 6 Ba (Ba–N/Cl–Ba 103 to 169°). Through its 4 N and 2 Cl, Ba3 shares edges with 4 Ba, and corners with 10 Ba (Ba–N/Cl–Ba 92 to 169°). That count leaves out B.", "The crystal lies 10 meV per atom above another structure of this formula, one from OQMD in space group R-3m. That structure has a formation energy of −1.684 eV per atom and 24.3 Å³ per atom, and is listed with 6 atoms in its primitive cell. On its own mesh of k-points, that structure's gap is 2.7 eV in r²SCAN.", "The BaCl₂ in the mixture lies 4 meV per atom below its usual form, which is in space group Pnma (COD 1528836).", "The relaxed crystal is itself among the listed phases, one from the Materials Project, and the Materials Project or the COD lists a sample in its space group.", "No moments survive from a start with parallel spins.", "The band gap is indirect, from H to Γ. The least direct gap lies at Γ."]}, "run_times": {"relaxation_and_ground_state": ["The learned potential PET-MAD, first guess at the structure, which DFT may not use (72 atoms): 13 s on 4 vCPUs (AMD EPYC).", "r²SCAN single point, 2 runs (72 atoms): 20 s (2×2×2 k-mesh, spin-polarised) and 26 s (3×3×3 k-mesh) on 16 vCPUs (AMD EPYC).", "r²SCAN relaxation (72 atoms, 2×2×2 k-mesh, 5 steps): 18 s on 16 vCPUs (AMD EPYC).", "r²SCAN single point with band energies, 2 runs (72 atoms, 2×2×2 k-mesh): 16 s (bands at 4 k-points) and 28 s (bands at 8 k-points) on 16 vCPUs (AMD EPYC).", "Together these used 30 vCPU-minutes."]}}